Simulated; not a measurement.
{"material": "amorphous Al₆₅Si₁₃Hf₁₂Sr₁₀ oxide", "nominal_atomic_percent": {"Al": 25.24, "Hf": 4.66, "O": 61.17, "Si": 5.05, "Sr": 3.88}, "how_its_cells_were_made": "The learned potential PET-MAD-S 1.6 cooled 6 melts of about 103 atoms (starting temperature 3200 to 3800 K) at 69 to 83 K/ps, with its pressure corrected to DFT's, to 45% of their starting temperature, and then to 300 K in a few ps. VASP, in r²SCAN+rVV10 without spin, then relaxed each glass's atoms and volume at 0 K. Springs kept the hot anions from pairing. So fast a quench leaves more disorder than a real glass has, and the composition may really crystallise or unmix.", "cell": "Number 6 of 6. One cell's values scatter about the glass's.", "atoms_in_the_cell": {"Al": 26, "Hf": 5, "O": 63, "Si": 5, "Sr": 4}, "structure": {"method": "A learned potential's quench, last relaxed in r²SCAN+rVV10 by our DFT code.", "cubic_cell_side_angstrom": 10.666, "positions_angstrom": {"Al": [[9.18, 1.79, 0.01], [3.06, 2.03, 2.16], [3.46, 8.36, 8.04], [4.11, 10.15, 10.3], [5.07, 5.82, 7.82], [7.31, 4.23, 6.18], [6.51, 7.42, 10.35], [1.15, 3.05, 7.43], [2.5, 5.67, 6.79], [10.4, 6.04, 7.15], [9.94, 5.37, 3.95], [1.76, 8.38, 5.55], [7.93, 10.34, 3.84], [3.45, 3.68, 9.56], [1.27, 2.73, 4.47], [8.4, 9.38, 0.95], [5.54, 9.87, 1.91], [6.39, 2.16, 8.75], [3.31, 6.73, 0.13], [4.1, 10.27, 4.83], [1.88, 1.45, 10.13], [7.43, 4.62, 2.86], [5.86, 1.93, 3.87], [2.61, 5.68, 3.79], [5.4, 10.61, 7.53], [0.46, 7.16, 2.01]], "Hf": [[5.93, 2.52, 0.9], [9.12, 2.61, 3.67], [0.28, 0.32, 2.14], [2.77, 8.89, 2.64], [4.13, 2.94, 6.13]], "O": [[2.72, 7.42, 4.25], [5.93, 3.16, 5.3], [9.58, 2.01, 1.77], [6.27, 5.54, 6.61], [3.88, 4.39, 7.79], [2.27, 7.2, 1.54], [2.43, 9.84, 4.59], [3.96, 5.3, 2.77], [4.34, 1.34, 4.82], [3.0, 4.75, 5.31], [10.57, 6.23, 0.58], [5.02, 6.82, 0.91], [10.03, 6.86, 8.72], [1.09, 4.76, 7.49], [4.68, 9.28, 3.44], [5.13, 3.05, 9.76], [1.23, 6.87, 6.43], [6.17, 4.51, 1.4], [7.94, 6.38, 10.54], [2.86, 2.51, 0.47], [9.37, 10.0, 8.03], [2.56, 10.62, 9.78], [6.45, 6.11, 3.18], [9.07, 4.77, 7.28], [7.44, 2.25, 10.32], [9.17, 4.53, 2.51], [2.76, 7.76, 9.51], [7.54, 3.02, 7.67], [9.62, 7.18, 3.13], [2.1, 2.62, 8.82], [8.53, 0.06, 10.42], [0.04, 8.81, 5.04], [4.96, 1.7, 7.56], [8.11, 4.35, 4.62], [6.44, 0.29, 3.14], [7.16, 2.77, 2.85], [0.92, 5.71, 3.17], [0.25, 1.34, 3.91], [2.2, 9.18, 7.12], [4.72, 2.29, 2.53], [6.79, 8.78, 1.21], [10.2, 2.38, 7.33], [5.42, 6.71, 9.19], [0.3, 1.03, 0.09], [2.02, 2.34, 6.04], [4.65, 9.56, 8.7], [3.86, 6.9, 7.02], [0.73, 9.01, 2.21], [2.33, 0.43, 2.18], [9.6, 8.41, 0.16], [9.64, 3.23, 9.63], [7.29, 8.7, 9.29], [2.93, 5.07, 10.42], [10.56, 3.78, 4.67], [8.08, 8.77, 4.69], [4.04, 9.17, 1.06], [6.93, 0.43, 8.32], [5.17, 9.71, 6.09], [5.31, 0.53, 0.52], [2.1, 3.15, 3.04], [8.4, 1.07, 4.78], [9.01, 10.12, 2.44], [9.53, 6.5, 5.47]], "Si": [[9.47, 7.9, 4.59], [5.3, 5.74, 2.06], [8.07, 10.04, 8.95], [9.13, 3.37, 8.1], [9.44, 6.86, 10.25]], "Sr": [[0.71, 9.05, 9.22], [5.8, 7.48, 5.09], [10.48, 0.24, 6.16], [0.77, 4.14, 1.02]]}}, "density": {"method": "The volume that VASP's r²SCAN+rVV10 gave after the learned potential's quench.", "known_error": "It was 4% from the measured density (root mean square) in 45 oxide glasses and dense films.", "g_per_cm3": 4.23}, "thermal_conductivity": {"method": "Calculated by the harmonic theory of Allen and Feldman, in r²SCAN+rVV10 without spin, by our plane-wave PAW DFT code. That relaxed the cell's atoms again at its volume, to 0.003 eV/Å, and found its force constants by perturbation theory, at 500 eV and Γ. They were interpolated to 4×4×4 wavevectors, with the long-ranged forces of the Born charges. A mode's diffusivity sums its couplings to the others by the heat flux, and we gave that sum's delta function a Gaussian's standard deviation of 1.4 meV, which is four spacings of the lower half of the modes. The modes have Bose–Einstein statistics, and the structure is frozen at every temperature. Anharmonicity, the long free paths of sound waves, any electrons' heat and a film's interfaces are left out.", "known_error": "It usually reads low, and it failed its check on films. For about 55 bulk oxide glasses at room temperature, it gave a median 0.8 of the measured value, and 0.65 to 1.1 for eight in ten. About a quarter of those were measured as diffusivities, which we multiplied by our own heat capacities. For 19 oxide and nitride films the median was 0.8 too, but that range was 0.5 to 1.6, and it predicted the changes between one laboratory's films no better than assuming none. In–Zn and In–Ga–Zn oxides read 0.45 to 0.75, and no oxide of Hf or Zr could be checked. Other temperatures are nearly unchecked, and the cold values can be much lower still, as Si₃N₄'s was at 100 K.", "at_300_k_w_per_m_k": 0.986, "along_x_y_and_z_at_300_k_w_per_m_k": [1.06, 0.924, 0.97], "by_temperature_w_per_m_k": {"100 K": 0.406, "150 K": 0.617, "200 K": 0.779, "250 K": 0.898, "300 K": 0.986, "400 K": 1.1, "500 K": 1.16, "600 K": 1.2}}, "dielectric_response": {"method": "Perturbation theory in r²SCAN+rVV10 by our DFT code, on a shifted 2×2×2 mesh, with the ions' part from the harmonic modes at Γ. One soft mode can dominate that part in a cell.", "known_error": "These weren't themselves checked against measurements. In 356 oxide cells both constants were a median 2% above those of a method in VASP, whose static constant erred by about 25% against measured oxides. That one was 1.6 to 1.8 times too high for five of nine films with much La or Zr, and only 0.4 to 0.6 of the four highest measured constants, those of Nb₂O₅, SrTa₂O₆, LaLuO₃ and a bismuth borate.", "electronic_dielectric_constant": 2.98, "static_dielectric_constant": 9.89, "mean_born_charges_e": {"Al": 2.78, "Hf": 4.43, "O": -1.91, "Si": 3.13, "Sr": 2.54}}, "run_times": ["r²SCAN+rVV10 relaxation, perturbation theory with a field and Allen–Feldman sums in our DFT code (103 atoms): 424 s on 16 vCPUs (AMD EPYC)."]}